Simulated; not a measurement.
{"formula": "CaBiCoO5", "space_group": "P2_1/c", "property": "altermagnetism and spin splitting", "method": {"name": "r²SCAN+U (U = 2.3 eV on Co)", "program": "dft", "known_error": "Its classing of a given order agreed with a second analysis for all 137 antiferromagnets in our tests, and r²SCAN overstated the largest splitting by 40% in the one metal that we set against photoemission (Yang et al., arXiv:2405.12575)."}, "notes": ["These values belong to the calculated collinear order, which may well not be the real one, and another order would have others.", "The remaining notes are on the crystal's structure and ground state.", "In our tests on oxides, the gap in r²SCAN with a U missed measured ones by 0.5 eV on average, and was about as often too wide as too narrow.", "r²SCAN+U can choose the wrong magnetic order, or give one to a crystal that really has none."], "caution": "Some of these results are doubtful; see the notes after them.", "structure": {"cell": {"a": 5.816, "b": 10.404, "c": 8.397, "beta": 106.98}, "sites": [["Ca", "4e", 0.0304, 0.0987, 0.1808], ["Bi", "4e", 0.4901, 0.1017, 0.8465], ["Co", "4e", 0.3847, 0.6176, 0.0561], ["O", "4e", 0.2197, 0.7219, 0.5252], ["O", "4e", 0.2412, 0.5249, 0.1897], ["O", "4e", 0.2826, 0.044, 0.0129], ["O", "4e", 0.3434, 0.556, 0.845], ["O", "4e", 0.3393, 0.2173, 0.3257]], "relaxed_in": "r²SCAN+U (U = 2.3 eV on Co)", "starting_structure": "a calculated one from the Materials Project"}, "values": {"is_altermagnet": true, "largest_spin_moment_within_a_sphere_μB": 2.86, "wave_type": "d", "mean_splitting_in_the_top_1_eV_of_filled_states_eV": 0.016, "mean_splitting_in_the_bottom_1_eV_of_empty_states_eV": 0.021, "largest_splitting_in_those_filled_states_eV": 0.075, "is_clearly_below_other_sorts_of_order": false, "best_other_order_less_best_altermagnet_meV_per_magnetic_atom": 0.4}, "ground_state": {"method": "r²SCAN+U", "program": "dft", "energy_above_hull_meV_per_atom": 113, "magnetic_order": "antiferromagnetic", "kind_of_order_is_decided_in_this_method": false}, "notes_on_the_results": {"notes": ["In the calculated order, spins are parallel out to 4.94 Å, and opposed in all of the Co–Co pairs at 5.02 Å and in none at 5.82 Å. The real crystal's pattern can be another.", "It is an altermagnet, of d-wave type. No translation or inversion takes one spin's atoms to the other's, but a twofold screw rotation does. So the two spins' bands are split, with a sign that changes across two surfaces through Γ. Of the orders that were searched, the best that isn't an altermagnet lies within 0.5 meV per Co of it, which is too close to rank. That compares the best order of each sort on the structure and k-points of the search's rougher runs, and so leaves out what each gains by relaxing. An order that alternates from cell to cell is no altermagnet. For each of the 7 distinct ways to double the cell, the one that is most like this order was also run, with no atom moved from this order's own relaxed structure. The lowest of those, which alternates across the (011) planes, lies within 0.5 meV per Co of it, which is too close to rank. The energy that is given for the best other order counts the lowest of the doubled cells too.", "The splittings leave out spin–orbit coupling, and are between each band and the same band of the other spin at its k-point. A mean splitting is over a mesh of 251 k-points that is skewed to keep off the planes where symmetry allows no splitting. The largest splitting found in the top 1 eV of the filled states is 0.075 eV, between −0.90 and −0.82 eV from the valence top, at a point near k = (0.43, 0.23, 0.25). Bands are paired in order of energy, which understates a splitting where they cross. Here k is in the reciprocal axes of the conventional cell."]}, "run_times": {"this_property": ["r²SCAN+U single point with band energies (32 atoms, 90 k-points, bands at 125 k-points, spin-polarised): 94 s on 16 vCPUs (AMD EPYC).", "r²SCAN+U single point, 8 runs (spin-polarised): from 31 s (32 atoms, 48 k-points) to 61 s (64 atoms, 24 k-points) on 16 vCPUs (AMD EPYC), summing to 6.3 min.", "Together these used 2.1 vCPU-hours."]}}